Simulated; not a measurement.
{"formula": "BiSCl", "space_group": "Pnma", "property": "relaxed structure and ground state", "method": {"name": "r²SCAN", "program": "dft", "spin_orbit_shift_from": {"band gap": "r²SCAN+SOC", "formation energy": "r²SCAN+SOC"}, "in_general": "The crystal is relaxed with density functional theory in a plane-wave PAW code, using r²SCAN, a meta-GGA functional, with spin. DFT starts from a learned potential's guess (PET-MAD or PET-OMat) where that lies near the starting structure, and from the starting structure too where the guess goes far. A few collinear magnetic orders are tried wherever a moment survives, and the relaxation keeps the starting symmetry unless such an order lowers it. All this is at 0 K, for perfectly ordered crystals, without zero-point energy, spin–orbit coupling, a Hubbard U or long-range dispersion forces."}, "structure": {"cell": {"a": 7.812, "b": 4, "c": 10.463}, "sites": [["Bi", "4c", 0.129, 0.25, 0.1314], ["S", "4c", 0.3179, 0.25, 0.4594], ["Cl", "4c", 0.0285, 0.25, 0.705]], "relaxed_in": "r²SCAN", "starting_structure": "a measured one from the Crystallography Open Database", "before_relaxation": {"space_group": "Pnma", "cell": {"a": 7.751, "b": 3.995, "c": 9.992}, "sites": [["Bi", "4c", 0.1397, 0.25, 0.1323], ["S", "4c", 0.3214, 0.25, 0.4514], ["Cl", "4c", 0.0194, 0.25, 0.6927]]}}, "values": {"volume_Å3_per_atom": 27.25, "density_g_per_cm3": 5.62, "formation_energy_eV_per_atom": -0.783, "cohesive_energy_eV_per_atom": 2.96, "band_gap_eV": 2.27, "least_direct_gap_eV": 2.38, "formation_energy_with_spin_orbit_eV_per_atom": -0.674, "band_gap_with_spin_orbit_eV": 1.57, "magnetic_order": "none"}, "measured": ["Measured at an unlisted temperature: a = 7.751 Å, b = 3.995 Å and c = 9.992 Å (Voutsas and Rentzeperis, Zeitschrift für Kristallographie 152, 109, 1980; COD 8103601). The relaxed volume is 5.7% larger. In the measured cell, the relaxed fractional coordinates put every atom within 0.15 Å of its measured place."], "notes_on_the_results": {"notes": ["Relaxed BiSCl: space group Pnma, 12 atoms in the primitive cell, 27.25 Å³ per atom, 5.62 g/cm³", "Neighbours: Bi has 3 S (1 at 2.61 and 2 at 2.72 Å) and 4 Cl (2 at 2.91 and 2 at 3.43 Å). S has 3 Bi (1 at 2.61 and 2 at 2.72 Å). Cl has 4 Bi (2 at 2.91 and 2 at 3.43 Å, the nearest two 87° apart). The shortest Bi–Bi distance is 3.95 Å.", "The strongest bonds, judged by their lengths, form chains, and the shortest contact between those is S–Cl at 3.42 Å.", "Formation energy: −0.783 eV per atom, from rhombohedral Bi (space group R-3m), orthorhombic S₈ (space group Fddd) and Cl₂ molecules.", "Magnetism: no moments survive from a start with parallel spins.", "Band gap (r²SCAN): 2.27 eV, indirect, from a point near k = (0, 0.19, 0) to Γ. At their nearest, the two edges' k-points lie 0.30 Å⁻¹ apart. The least direct gap is 2.38 eV, at Γ. Here k is in the reciprocal axes of the conventional cell.", "Band gap in r²SCAN, with spin–orbit coupling: 1.57 eV, against 2.27 eV without it. With it the least direct gap is 1.65 eV.", "In r²SCAN the coupling raises the formation energy by 0.109 eV per atom, to −0.674."]}, "run_times": {"this_calculation": ["r²SCAN single point, 2 runs (12 atoms): 5 s (24 k-points) and 9 s (36 k-points, spin-polarised) on 4 vCPUs (AMD EPYC).", "r²SCAN relaxation (12 atoms, 36 k-points, 9 steps): 16 s on 4 vCPUs (AMD EPYC).", "r²SCAN relaxation (12 atoms, 120 k-points, 2 steps): 18 s on 16 vCPUs (Intel Xeon).", "r²SCAN single point with band energies (12 atoms, 36 k-points, bands at 68 k-points): 6 s on 16 vCPUs (AMD EPYC).", "r²SCAN single point with band energies (12 atoms, 36 k-points, bands at 31 k-points): 9 s on 4 vCPUs (AMD EPYC).", "r²SCAN+SOC single point with band energies, 2 runs (12 atoms, 24 k-points): 13 s (with a search for the band edges over many further k-points) and 15 s (bands at 14 k-points) on 16 vCPUs (Intel Xeon).", "Together these used 16 vCPU-minutes."]}}